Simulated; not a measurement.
{"formula": "TiAu2", "space_group": "I4/mmm", "property": "relaxed structure and ground state", "method": {"name": "PBE", "program": "dft", "in_general": "The crystal is relaxed with density functional theory in a plane-wave PAW code, using PBE, a GGA functional, with spin. DFT starts from a learned potential's guess (PET-MAD or PET-OMat) where that lies near the starting structure, and from the starting structure too where the guess goes far. A few collinear magnetic orders are tried wherever a moment survives, and the relaxation keeps the starting symmetry unless such an order lowers it. All this is at 0 K, for perfectly ordered crystals, without zero-point energy, spin–orbit coupling, a Hubbard U or long-range dispersion forces."}, "structure": {"cell": {"a": 3.464, "c": 8.606}, "sites": [["Ti", "2a", 0, 0, 0], ["Au", "4e", 0, 0, 0.3356]], "relaxed_in": "PBE", "starting_structure": "a calculated one from the Materials Project", "before_relaxation": {"space_group": "I4/mmm", "cell": {"a": 3.437, "c": 8.579}, "sites": [["Ti", "2a", 0, 0, 0], ["Au", "4e", 0, 0, 0.3356]]}}, "values": {"volume_Å3_per_atom": 17.21, "density_g_per_cm3": 14.21, "formation_energy_eV_per_atom": -0.453, "band_gap_eV": 0.0, "magnetic_order": "antiferromagnetic", "net_spin_moment_μB_per_formula_unit": 0.0, "largest_atomic_spin_moment_μB": 0.46}, "notes_on_the_results": {"notes": ["Relaxed TiAu₂: space group I4/mmm, 3 atoms in the primitive cell, 17.21 Å³ per atom, 14.21 g/cm³", "Neighbours: Ti has 10 Au (8 at 2.83 and 2 at 2.89 Å) and 4 Ti at 3.46 Å. Au has 5 Ti (4 at 2.83 and 1 at 2.89 Å) and 5 Au (1 at 2.83 and 4 at 2.86 Å).", "Formation energy: −0.453 eV per atom, from hcp Ti (space group P6_3/mmc) and fcc Au (space group Fm-3m).", "Magnetism: antiferromagnetic, with no net moment. Spins are parallel out to 4.90 Å, and opposed in all of the Ti–Ti pairs at 4.95 Å and in none at 6.93 Å. The spins form alternating (001) layers, 4.3 Å apart. The moments within atomic spheres, whose radii are about 0.4 of each atom's shortest bond and so grow with it, are Ti ±0.46 μB. DFT often gives a metal weak moments that the real one lacks, so these may not be real.", "This is the lowest state found from five collinear starts. On the structure relaxed from parallel spins, rougher runs with fewer k-points give the states these energies in meV per Ti, by the share of Ti–Ti pairs that are opposed: this order (none at 3.46 Å and all at 4.95 Å), −9.7; parallel (0.3 μB on Ti), 0; half at 3.46 Å and half at 4.95 Å (0.3 μB on Ti), +6.7; no moments, +12.5. With the full k-points, and relaxed only where that promised a gain, this state lies 9.1 meV per Ti below parallel spins. This order promised next to none, so its structure is the one to which the parallel start relaxed.", "Band gap (PBE): none, so it is a metal. The density of states at the Fermi level, averaged over about 0.1 eV, is 0.48 per eV per atom."]}, "run_times": {"this_calculation": ["PBE single point, 6 runs: from 3 s (3 atoms, 200 k-points, spin-polarised) to 11 s (6 atoms, 2,000 k-points, spin-polarised) on 4 vCPUs (AMD EPYC), summing to 33 s.", "PBE relaxation (3 atoms, 864 k-points, spin-polarised, 5 steps): 6 s on 4 vCPUs (AMD EPYC).", "PBE relaxation (3 atoms, 4,000 k-points, spin-polarised, 4 steps): 11 s on 16 vCPUs (Intel Xeon).", "PBE single point (6 atoms, 288 k-points, spin-polarised, light settings): 7 s on 4 vCPUs (AMD EPYC).", "PBE single point with band energies (6 atoms, 2,000 k-points, bands at 205 k-points, spin-polarised): 11 s on 16 vCPUs (Intel Xeon).", "Together these used 8.9 vCPU-minutes."]}}